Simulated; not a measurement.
{"formula": "Sr3Mn2GaO9", "space_group": "P-3m1", "property": "optical response and colour of a metal", "method": {"name": "r²SCAN+U (U = 1.7 eV on Mn)", "program": "dft", "known_error": "In our tests on 21 metals, its reflectance near 633 nm missed the measured one by 4 percentage points in the median, but by 19 to 28 in copper, TiN and AuAl₂, and in an earlier test by 38 in VN."}, "notes": ["The spectrum is that of independent particles, without local fields or spin–orbit coupling. The free electrons' damping isn't calculated, but taken as 0.1 eV. The transitions between bands are smeared by 0.1 eV, and their lifetimes, which would smooth peaks and dips, are left out.", "A reflectance is a flat surface's at normal incidence, and the colour is that of its mirror reflection in daylight. They and ε are means over polarisations. The film is free-standing and has that mean ε, and the sunlight is AM1.5G. The sphere is far smaller than the wavelength, and a value for a range is a mean over photon energy. The dip is the lowest clear local minimum from 390 to 750 nm, and its place is only rough.", "These are the figures of the magnetic order that is given, and can change much with that order. The plasma energy and colour can be far off if the moments are false.", "The lowest plasmon is taken as the first energy at which ε₁ rises through zero with an ε₂ under 2, or under 5 if that zero is sharp. The strongest peak of energy loss can lie far higher.", "The remaining notes are on the crystal's structure and ground state.", "r²SCAN+U can choose the wrong magnetic order, or give one to a crystal that really has none."], "caution": "The crystal's structure or ground state is in some doubt; see the notes after the results.", "structure": {"cell": {"a": 5.424, "c": 6.65}, "sites": [["Sr", "1a", 0, 0, 0], ["Sr", "2d", "1/3", "2/3", 0.3326], ["Mn", "2d", "1/3", "2/3", 0.8304], ["Ga", "1b", 0, 0, 0.5], ["O", "3e", 0.5, 0, 0], ["O", "6i", 0.1698, 0.8302, 0.6715]], "relaxed_in": "r²SCAN+U (U = 1.7 eV on Mn)", "starting_structure": "a calculated one from the Alexandria database"}, "values": {"unscreened_plasma_energy_of_free_electrons_eV": 1.85, "least_unscreened_plasma_energy_over_polarisations_eV": 1.78, "polarisation_of_plasmon_and_onset": "none, as they are those of the mean ε", "lowest_plasmon_eV": 0.92, "interband_onset_eV": null, "width_of_clear_window_above_plasmon_eV": 0.95, "reflectance_percent": {"450 nm": 25, "550 nm": 24, "633 nm": 21, "650 nm": 20}, "permittivity_at_633_nm": {"ε1": 7.0, "ε2": 1.5}, "dip_in_reflectance": {"wavelength_nm": 420, "reflectance_percent": 17}, "interband_ε2": {"0.5 eV": 5.5, "0.75 eV": 1.4, "1 eV": 0.56, "1.25 eV": 0.23, "1.5 eV": 0.44, "2 eV": 1.7, "3 eV": 2.6, "5 eV": 3.5}, "colour_CIELAB": {"L*": 55, "a*": -4, "b*": -1, "C*": 4}, "sunlight_absorbed_by_an_opaque_piece_percent": 78, "daylight_through_a_10_nm_film_percent": 68, "width_of_hyperbolic_range_eV": 0.0, "absorption_of_a_small_sphere_in_water_um2_per_um3": {"400 to 700 nm": 8.8, "700 to 1350 nm": 2.1}, "mean_interband_ε2_from_800_to_2500_nm": 1.1}, "ground_state": {"method": "r²SCAN+U", "program": "dft", "energy_above_hull_meV_per_atom": 51, "magnetic_order": "ferromagnetic", "kind_of_order_is_decided_in_this_method": false}, "notes_on_the_results": {"notes": ["The free electrons' plasma energy is 1.85 eV (1.9 across c and 1.8 along c). With the transitions between bands, the lowest plasmon lies at 0.92 eV, where the mean ε₁ rises through zero and ε₂, with the free electrons' part, is 1.2. By axis, the lowest plasmons are: 0.92 eV across c and 0.93 eV along c.", "Up to 8 eV, the mean ε₂ of the transitions between bands has local peaks of 5.2 at 2.7 eV and 7.4 at 4.0 eV. It is already over 1 at 0.3 eV, the lowest energy that is looked at, so no onset is given. But it falls under 1 higher up. Counting only energies below 5 eV, it stays there longest from 0.84 eV, and that stretch ends at 1.87 eV. It stays under 1 from the plasmon up to 1.87 eV, which is a clear window of 0.95 eV.", "Between 0.5 and 5 eV, a small sphere of it in water absorbs with its most prominent peak at 0.75 eV, where its cross-section for each volume is 37 μm² per μm³ and ε is −3.2 + 2.0i. By 5 eV that cross-section has risen further, to 62. The sphere's plasmon needs ε₁ near −3.5 and a small ε₂.", "The remaining notes are on the crystal's structure and ground state.", "The magnetic order is undecided, since the lowest states are too close to rank with confidence.", "The ground state's Fermi level lies about 0.4 eV below a gap of about 0.4 eV, with 1 hole between them for every 15 atoms.", "The crystal comes out as a metal with its U, which suits insulators: a U favours moments, and an order of charges or orbitals that would open a gap can be missed."]}, "run_times": {"this_property": ["r²SCAN+U single point with independent-particle optics (15 atoms, 486 k-points, 148 bands, k·p interpolation between the k-points, spin-polarised): 78 s on 16 vCPUs (Intel Xeon)."]}}